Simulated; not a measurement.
{"series": "Films of TiN(001) between two crystals of Al-terminated CuAl2(110)", "what_changes": "the film's thickness", "about": "These values are gathered from the members' own records, and the series may have further members that aren't given here. A pair of members is compared in the methods that have both. The methods disagree on it if two put it in opposite orders, each by more than any stated margin, and it's otherwise too close to tell if one is within that margin. Signs are counted likewise. A percentage is null where the mean size is within the margin. Agreement between methods doesn't show that they're right.", "quantities": [{"quantity": "the specific resistance at 300 K, in fΩ m²", "methods_and_checks": ["Landauer transmission at zero bias between perfect leads, by plane-wave DFT, with every method on one structure. The value is 1/G − (1/G₁ + 1/G₂)/2, where G₁ and G₂ are the ballistic conductances of the two leads alone. This method missed its lab check. On sharp joins of 27 pairs of elemental metals, the main method differed from the resistances measured in cold, mostly sputtered multilayers by a factor of 1.8 on average, with 16 too high, and several off by over threefold. A magnet counted by a quarter of the sum of its two spins' resistances. Without the 4 pairs that mix most in those samples the mean factor was 1.6. Where two pairs' measurements differ by over 75%, it ordered them rightly 83% of the time. Through a layer of h-BN it was many orders of magnitude under the one measurement, whose transferred sheet may not have been in clean contact. We found no usable measurement for a conducting liner, a residue or a compound's join."], "members": [{"member": "1 atomic plane of TiN(001)", "note": "5:12:5 cells of CuAl2:TiN:CuAl2, with their closest rows of metal atoms 16° apart and strains of up to 2.8%. The given form has 3 atoms added to each lead's perfect face. That takes diffusion, so a real interface needn't reach it. The lower CuAl2 is Al-terminated as cut and when bare, but here its first layer is 7 Al + 2 Cu. The upper CuAl2 is Al-terminated as cut and when bare, but here its first layer is 7 Al + 2 Cu. In r²SCAN, PBEsol and LAK: a crystal's potential in the slab strays from its bulk's by over 0.15 eV somewhere, so the slab may be too short.", "r²SCAN": 1.94, "PBEsol": 1.79, "LAK": 2.01}, {"member": "2 atomic planes of TiN(001)", "note": "5:12:5 cells of CuAl2:TiN:CuAl2, with their closest rows of metal atoms 16° apart and strains of up to 2.8%. The given form has 3 atoms added to each lead's perfect face. That takes diffusion, so a real interface needn't reach it. The lower CuAl2 is Al-terminated as cut and when bare, but here its first layer is 5 Al + 2 Cu. The upper CuAl2 is Al-terminated as cut and when bare, but here its first layer is 5 Al + 2 Cu. In r²SCAN, PBEsol and LAK: a crystal's potential in the slab strays from its bulk's by over 0.15 eV somewhere, so the slab may be too short.", "r²SCAN": 2.8, "PBEsol": 2.62, "LAK": 2.85}, {"member": "4 atomic planes of TiN(001)", "note": "5:12:5 cells of CuAl2:TiN:CuAl2, with their closest rows of metal atoms 16° apart and strains of up to 2.8%. In r²SCAN, PBEsol and LAK: a crystal's potential in the slab strays from its bulk's by over 0.15 eV somewhere, so the slab may be too short. Other forms, in r²SCAN: 3.04 (0.01 J/m² higher).", "r²SCAN": 3.13, "PBEsol": 3.0, "LAK": 3.19}, {"member": "6 atomic planes of TiN(001)", "note": "5:12:5 cells of CuAl2:TiN:CuAl2, with their closest rows of metal atoms 16° apart and strains of up to 2.8%. In r²SCAN, PBEsol and LAK: a crystal's potential in the slab strays from its bulk's by over 0.15 eV somewhere, so the slab may be too short. Other forms, in r²SCAN: 3.39 (0.01 J/m² higher).", "r²SCAN": 3.4, "PBEsol": 3.2, "LAK": 3.48}], "agreement": {"margin": 0.02, "all methods": {"on_each_member's_sign": {"agree": 4, "disagree": 0}, "on_each_pair's_order": {"agree": 6, "disagree": 0}}, "PBEsol against r²SCAN": {"on_each_member's_sign": {"agree": 4, "disagree": 0}, "on_each_pair's_order": {"agree": 6, "disagree": 0}, "mean_difference": -0.165, "mean_absolute_difference_as_percent_of_the_mean_size": 5.9, "mean_absolute_difference_in_changes_between_members_as_percent_of_their_mean_size": 5.1}, "LAK against r²SCAN": {"on_each_member's_sign": {"agree": 4, "disagree": 0}, "on_each_pair's_order": {"agree": 6, "disagree": 0}, "mean_difference": 0.065, "mean_absolute_difference_as_percent_of_the_mean_size": 2.3, "mean_absolute_difference_in_changes_between_members_as_percent_of_their_mean_size": 2.1}}}, {"quantity": "the work of adhesion (the least, where several interfaces were parted), in J/m²", "methods_and_checks": ["Plane-wave DFT, at 0 K, with the other methods as single points. Works of adhesion missed our lab check, on 12 similar pairs, nearly all with Cu. Clean cells at 0 K differed from the measurements, most of which were made hot, by 99% of their size on average (10 too high)."], "members": [{"member": "1 atomic plane of TiN(001)", "note": "5:12:5 cells of CuAl2:TiN:CuAl2, with their closest rows of metal atoms 16° apart and strains of up to 2.8%. The given form has 3 atoms added to each lead's perfect face. That takes diffusion, so a real interface needn't reach it. The lower CuAl2 is Al-terminated as cut and when bare, but here its first layer is 7 Al + 2 Cu. The upper CuAl2 is Al-terminated as cut and when bare, but here its first layer is 7 Al + 2 Cu.", "r²SCAN": 1.6, "PBEsol": 1.78, "RPBE": 1.16}, {"member": "2 atomic planes of TiN(001)", "note": "5:12:5 cells of CuAl2:TiN:CuAl2, with their closest rows of metal atoms 16° apart and strains of up to 2.8%. The given form has 3 atoms added to each lead's perfect face. That takes diffusion, so a real interface needn't reach it. The lower CuAl2 is Al-terminated as cut and when bare, but here its first layer is 5 Al + 2 Cu. The upper CuAl2 is Al-terminated as cut and when bare, but here its first layer is 5 Al + 2 Cu.", "r²SCAN": 1.25, "PBEsol": 1.38, "RPBE": 0.8}, {"member": "4 atomic planes of TiN(001)", "note": "5:12:5 cells of CuAl2:TiN:CuAl2, with their closest rows of metal atoms 16° apart and strains of up to 2.8%.", "r²SCAN": 1.18, "PBEsol": 1.31, "RPBE": 0.74}, {"member": "6 atomic planes of TiN(001)", "note": "5:12:5 cells of CuAl2:TiN:CuAl2, with their closest rows of metal atoms 16° apart and strains of up to 2.8%.", "r²SCAN": 1.17, "PBEsol": 1.3, "RPBE": 0.71}], "agreement": {"margin": 0.05, "all methods": {"on_each_member's_sign": {"agree": 4, "disagree": 0}, "on_each_pair's_order": {"agree": 5, "disagree": 0, "too_close_to_tell": 1}}, "PBEsol against r²SCAN": {"on_each_member's_sign": {"agree": 4, "disagree": 0}, "on_each_pair's_order": {"agree": 5, "disagree": 0, "too_close_to_tell": 1}, "mean_difference": 0.143, "mean_absolute_difference_as_percent_of_the_mean_size": 11.0, "mean_absolute_difference_in_changes_between_members_as_percent_of_their_mean_size": 11.0}, "RPBE against r²SCAN": {"on_each_member's_sign": {"agree": 4, "disagree": 0}, "on_each_pair's_order": {"agree": 5, "disagree": 0, "too_close_to_tell": 1}, "mean_difference": -0.448, "mean_absolute_difference_as_percent_of_the_mean_size": 34.4, "mean_absolute_difference_in_changes_between_members_as_percent_of_their_mean_size": 5.1}}}]}